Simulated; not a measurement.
{"formula": "CuPaS3", "space_group": "Cmcm", "property": "spin–orbit splittings at the band edges", "method": {"name": "r²SCAN with spin–orbit coupling", "program": "dft", "known_error": "In our tests on 11 semiconductors with no atom heavier than tellurium, r²SCAN's split-off energies were typically 5% under the measured ones (in Carrier and Wei, arXiv:cond-mat/0403409), while its gaps are usually too narrow, and its spin splittings have had only one test against measurement (Sakano et al., arXiv:1205.3005)."}, "notes": ["The bands, and so the gap, were made self-consistent with spin–orbit coupling, with no atom moved.", "The crystal has an inversion, which with time reversal keeps every level twofold, so no band's spins are split.", "Coordinates of k are in the reciprocal axes of the conventional cell.", "The remaining notes are on the crystal's structure and ground state.", "Few compounds of Pa have been made, so a missing competing phase is likelier than usual.", "The ground state's two gaps alone don't show whether spin–orbit coupling has inverted the bands.", "r²SCAN puts Cu's and Ag's filled d levels too high, so such a compound's gap is typically 0.6 to 1.1 eV too narrow, and can close.", "With spin–orbit coupling a gap in r²SCAN is usually too narrow, unless the bands are inverted, so it needn't be nearer the real one than the gap without."], "caution": "Some of these results are doubtful; see the notes after them.", "structure": {"cell": {"a": 3.77, "b": 12.471, "c": 8.553}, "sites": [["Cu", "4c", 0, 0.0199, 0.25], ["Pa", "4c", 0, 0.7624, 0.25], ["S", "4c", 0, 0.4176, 0.25], ["S", "8f", 0, 0.1575, 0.07]], "relaxed_in": "r²SCAN", "starting_structure": "a guess, made by putting other elements into another crystal's structure, and relaxing or resizing it with learned potentials"}, "values": {"r²SCAN_gap_without_the_coupling_eV": 0.23, "r²SCAN_gap_with_the_coupling_eV": 0.12, "valence_top_at": "Γ", "conduction_bottom_at": "near k = (0.39, 0.53, 0.47)", "valence_spin_splitting_meV": 0, "valence_spin_splitting_coefficient_α_eV_Å": 0, "conduction_spin_splitting_meV": 0, "conduction_spin_splitting_coefficient_α_eV_Å": 0}, "ground_state": {"method": "r²SCAN", "program": "dft", "energy_above_hull_meV_per_atom": 0, "magnetic_order": "none"}, "notes_on_the_results": {"notes": ["In so narrow a gap the coupling may have inverted the bands, which this calculation doesn't check.", "Without the coupling, neither edge is a threefold level that lies clear of the other bands, so no split-off energy is given.", "The remaining notes are on the crystal's structure and ground state.", "Learned potentials relaxed some other structures of this formula and put them higher, and DFT didn't calculate them, so one may still be lower."]}, "run_times": {"this_property": ["r²SCAN+SOC single point with band energies (10 atoms, 96 k-points, with a search for the band edges over many further k-points): 11 s on 16 vCPUs (AMD EPYC)."]}}